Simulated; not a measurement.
{"formula": "BaAg2GeSe2S2", "space_group": "C2", "property": "relaxed structure and formation energy", "method": {"name": "r²SCAN+rVV10", "program": "dft"}, "notes": ["A learned potential took the relaxation's first steps, and DFT finished it. No distortion of lower symmetry was looked for, except any that an order of spins or orbitals brings, so the crystal may be unstable against one.", "The hull is built from a list of measured and predicted phases of these elements, in the same method. Most of those were relaxed by a learned potential and then loosely by DFT, which in a few left the potential's cell as it was.", "In our tests the cohesive energies of 22 transition metals missed by 0.4 eV per atom on average, and a compound carries its elements' errors in proportion.", "A label such as Ag1 counts that element's sites, in the structure's order.", "The formation energy is relative to fcc Ag, bcc Ba, diamond Ge, trigonal Se and orthorhombic S₈.", "Our list of phases has no other structure of this formula, so none was compared.", "r²SCAN+rVV10 puts Cu's and Ag's filled d levels too high, so such a compound's gap is typically 0.6 to 1.1 eV too narrow, and can close."], "values": {"formation_energy_eV_per_atom": -0.883, "energy_above_hull_meV_per_atom": 4, "cohesive_energy_eV_per_atom": 3.91, "band_gap_eV": 0.75, "gap_is_direct": true, "least_direct_gap_eV": 0.75, "density_g_per_cm3": 5.41, "volume_Å3_per_atom": 24.85, "magnetic_order": "none", "dimensions_of_bonding": 3, "is_polar": true, "nearest_neighbours_Å": {"Ge–S": 2.22, "Ge–Se": 2.36, "Ag–S": 2.52, "Ag–Se": 2.55, "Ba–S": 3.29}, "neighbours": {"Ag1": "2 Se at 2.55 Å (163° apart), 2 S at 2.88 Å and 1 Ag at 3.05 Å [AgSe₂S₂, with angles of 92, 95, 136 and 163°]", "Ag2": "2 S at 2.52 Å (176° apart), 2 Se at 2.84 Å and 1 Ag at 3.05 Å [AgS₂Se₂, with angles of 90, 92, 123 and 176°]", "Ba": "4 S (2 at 3.29 and 2 at 3.32 Å) and 4 Se (2 at 3.35 and 2 at 3.38 Å) [BaS₄Se₄ triangular dodecahedron]", "Ge": "2 S at 2.22 Å and 2 Se at 2.36 Å [GeS₂Se₂ tetrahedron]", "Se": "1 Ge at 2.36 Å, 2 Ag at 2.55 and 2.84 Å and 2 Ba at 3.35 and 3.38 Å", "S": "1 Ge at 2.22 Å, 2 Ag at 2.52 and 2.88 Å and 2 Ba at 3.29 and 3.32 Å"}, "shortest_distances_of_other_pairs_Å": {"Ag–Ge": 3.7, "Ag–Ba": 3.83, "Ba–Ge": 3.97}, "lowest_mixture_of_other_formulas": [{"formula": "BaAg2GeS4", "space_group": "I-42m", "share_of_atoms": 0.5, "formation_energy_eV_per_atom": -0.934, "structure_is_from": "the Materials Project"}, {"formula": "BaAg2GeSe4", "space_group": "I222", "share_of_atoms": 0.5, "formation_energy_eV_per_atom": -0.84, "structure_is_from": "the Materials Project"}], "energy_above_that_mixture_meV_per_atom": 4}, "structure": {"cell": {"a": 9.76, "b": 8.09, "c": 6.895, "beta": 133.08}, "sites": [["Ag", "2a", 0, 0, 0], ["Ag", "2a", 0, 0.3772, 0], ["Ba", "2b", 0, 0.7031, 0.5], ["Ge", "2b", 0, 0.212, 0.5], ["Se", "4c", 0.1964, 0.0455, 0.8846], ["S", "4c", 0.1829, 0.3656, 0.489]], "relaxed_in": "r²SCAN+rVV10", "before_relaxation": {"source": "a calculated one from the Open Quantum Materials Database", "space_group": "C2", "cell": {"a": 9.926, "b": 8.304, "c": 6.927, "beta": 132.56}, "sites": [["Ag", "2a", 0, 0, 0], ["Ag", "2a", 0, 0.3803, 0], ["Ba", "2b", 0, 0.6925, 0.5], ["Ge", "2b", 0, 0.2041, 0.5], ["Se", "4c", 0.1931, 0.0353, 0.8813], ["S", "4c", 0.1783, 0.3573, 0.4832]]}}, "notes_on_the_results": {"notes": ["Through its 2 Se and 2 S, each Ag shares edges with 4 Ba, and corners with 4 Ag (Ag–Se/S–Ag 135 to 144°) and 4 Ge. Through its 4 Se and 4 S, Ba shares edges with 8 Ag and 2 Ge, and corners with 8 Ba and 4 Ge. Through its 2 Se and 2 S, Ge shares edges with 2 Ba, and corners with 8 Ag and 4 Ba.", "No moments survive from a start with parallel spins.", "The band gap is direct, at the zone-boundary point k = (0, 1, 0). Here k is in the reciprocal axes of the conventional cell."], "on_the_method": {"known_error": "On compounds with a large volume per atom in our tests, it missed measured formation enthalpies by 0.06 eV per atom and volumes by 1.7% on average. Its competing phases and elements may have used any of our builds. Put on one zero, their energies agreed within 0.13 meV per atom in nine of ten, but about one magnetic run in fifty ended in another state."}}, "run_times": {"relaxation_and_ground_state": ["The learned potential PET-MAD, first guess at the structure, which DFT may not use (8 atoms): 14 s on 4 vCPUs (Intel Xeon).", "r²SCAN+rVV10 single point, 3 runs (8 atoms): from 18 s (60 k-points, spin-polarised) to 30 s (192 k-points) on 4 vCPUs (AMD EPYC), summing to 73 s.", "r²SCAN+rVV10 relaxation (8 atoms, 100 k-points, 7 steps): 18 s on 16 vCPUs (AMD EPYC).", "r²SCAN+rVV10 single point with band energies (8 atoms, 5×5×5 k-mesh, bands at 168 k-points): 17 s on 16 vCPUs (AMD EPYC).", "r²SCAN+rVV10 single point with band energies (8 atoms, 5×5×5 k-mesh, bands at 10 k-points): 22 s on 4 vCPUs (AMD EPYC).", "Together these used 17 vCPU-minutes."]}}